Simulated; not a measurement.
{"formula": "YRu3Ga2", "space_group": "P6/mmm", "property": "relaxed structure and formation energy", "method": {"name": "r²SCAN", "program": "dft", "known_error": "On alloys and other crystals with few anions or none in our tests, it missed measured formation enthalpies by 0.05 eV per atom and volumes by 1.5% on average. Its competing phases and elements may have used any of our builds. Put on one zero, their energies agreed within 0.13 meV per atom in nine of ten, but about one magnetic run in fifty ended in another state."}, "notes": ["A learned potential took the relaxation's first steps, and DFT finished it. No distortion of lower symmetry was looked for, except any that an order of spins or orbitals brings, so the crystal may be unstable against one.", "The hull is built from a list of measured and predicted phases of these elements, in the same method. Most of those were relaxed by a learned potential and then loosely by DFT, which in a few left the potential's cell as it was.", "In our tests the cohesive energies of 22 transition metals missed by 0.4 eV per atom on average, and a compound carries its elements' errors in proportion.", "The states at the Fermi level are averaged over about 0.1 eV.", "The formation energy is relative to hcp Y (ferromagnetic in r²SCAN, unlike the real metal; the moments lower that metal by about 40 meV per Y atom), hcp Ru and α-Ga.", "Our list of phases has no other structure of this formula, so none was compared.", "The calculation leaves out spin–orbit coupling, which is strong on Ru, and can change or remove the moments, and with them the order and any gap.", "r²SCAN can give a metal moments that are too large, or that the real one lacks, and can choose the wrong order."], "values": {"formation_energy_eV_per_atom": -0.365, "energy_above_hull_meV_per_atom": 68, "cohesive_energy_eV_per_atom": 5.15, "band_gap_eV": 0.0, "states_at_fermi_level_per_eV_per_atom": 0.67, "unenhanced_sommerfeld_coefficient_mJ_per_K2_per_mol_of_atoms": 1.57, "density_g_per_cm3": 8.67, "volume_Å3_per_atom": 16.97, "magnetic_order": "ferromagnetic", "kind_of_order_is_decided_in_this_method": true, "net_moment_μB_per_formula_unit": 2.46, "dimensions_of_bonding": 3, "is_polar": false, "nearest_neighbours_Å": {"Ru–Ga": 2.54, "Y–Ga": 3.12}, "neighbours": {"Y": "6 Ga at 3.12 Å, 12 Ru at 3.37 Å and 2 Y at 4.02 Å", "Ru": "4 Ga at 2.54 Å, 4 Ru at 2.71 Å and 4 Y at 3.37 Å [icosahedron]", "Ga": "6 Ru at 2.54 Å, 3 Y at 3.12 Å and 3 Ga at 3.12 Å"}, "lowest_mixture_of_other_formulas": [{"formula": "Y2Ru5Ga9", "space_group": "I4/mmm", "share_of_atoms": 0.381, "formation_energy_eV_per_atom": -0.569, "structure_is_by_analogy": true}, {"formula": "YRuGa", "space_group": "Pnma", "share_of_atoms": 0.357, "formation_energy_eV_per_atom": -0.606, "structure_is_from": "OQMD"}, {"formula": "Ru", "share_of_atoms": 0.262}], "energy_above_that_mixture_meV_per_atom": 68}, "structure": {"cell": {"a": 5.411, "c": 4.016}, "sites": [["Y", "1a", 0, 0, 0], ["Ru", "3g", 0.5, 0, 0.5], ["Ga", "2c", "1/3", "2/3", 0]], "relaxed_in": "r²SCAN", "before_relaxation": {"source": "a calculated one from the Alexandria database", "space_group": "P6/mmm", "cell": {"a": 5.459, "c": 4.018}, "sites": [["Y", "1a", 0, 0, 0], ["Ru", "3g", 0.5, 0, 0.5], ["Ga", "2c", "1/3", "2/3", 0]]}}, "run_times": {"relaxation_and_ground_state": ["The learned potential PET-MAD, first guess at the structure, which DFT may not use (6 atoms): 11 s on 4 vCPUs (AMD EPYC).", "r²SCAN single point, 7 runs: from 6 s (6 atoms, 150 k-points, spin-polarised) to 30 s (6 atoms, 972 k-points, spin-polarised) on 4 vCPUs, summing to 1.9 min.", "r²SCAN single point, 4 runs (12 atoms, spin-polarised): from 9 s (486 k-points) to 28 s (320 k-points, light settings) on 16 vCPUs, summing to 75 s.", "r²SCAN relaxation (6 atoms, 441 k-points, spin-polarised, 5 steps): 33 s on 4 vCPUs (Intel Xeon).", "r²SCAN relaxation, 3 runs (spin-polarised): from 8 s (6 atoms, 972 k-points, 4 steps) to 31 s (12 atoms, 486 k-points, 5 steps) on 16 vCPUs (Intel Xeon), summing to 56 s.", "r²SCAN single point, 2 runs (12 atoms, 384 k-points, spin-polarised, light settings): 62 to 85 s each on 16 vCPUs (Intel Xeon).", "r²SCAN relaxation (12 atoms, 180 k-points, spin-polarised, 5 steps): 66 s on 16 vCPUs (Intel Xeon).", "r²SCAN single point with band energies (6 atoms, 972 k-points, bands at 171 k-points, spin-polarised): 10 s on 16 vCPUs (Intel Xeon).", "Together these used 1.7 vCPU-hours."]}}